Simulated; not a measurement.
{"material": "amorphous SiO₂/largely crystalline HfO₂ with an oxide layer of 50% Mo and 50% Zr", "family": "dipole layers between amorphous silica and largely crystalline hafnia", "design": {"dopant": "Zr", "codopant": "Mo", "share": 50}, "added_cations_1e14_per_cm2": {"Mo": 3.63, "Zr": 3.63}, "method": "Learned potentials made this structure. NEP89 quenched the two films, and PET-MAD relaxed them, and then, with every mass set to 25 u, melted the middle of the stack at 5000 K, held it at 3200 K for 4.5 ps, cooled it to 1400 K in 9 ps and then to 100 K, and relaxed it. r²SCAN at 500 eV (PAW, Γ point, dipole correction) then relaxed it for up to 12 steps, towards 0.12 eV/Å. Atoms tagged 0 stayed where the potentials put them, and those tagged 2 moved as one body. The undoped stacks' and crystalline oxides' values were calculated beforehand in the DFT code, with the same PAW files. A threshold shift is the vacuum step of a blank, which is the same stack with a layer of HfO₂, less this stack's.", "check_against_measurements": "This method missed its check: for six elements, differences between mean shifts were 0.32 V off, where 0.25 was allowed and predicting no change gives 0.44. That supports a large change's direction, and not its size. The other quantities are unchecked. No measured shift was compared for Mo. No measured shift was compared for Zr.", "limits": "There is no silicon channel, gate metal or fixed charge, and the layer was put at the interface by hand. The potentials have no explicit long-range electrostatics. PET-MAD's energies favour large dipoles more than r²SCAN's do, so it probably exaggerates differences between layers. The slab's free faces can set its gap. The melt's height is fixed by an assumed volume for each oxide, which the added thickness mostly repeats.", "note": "This is one small glass. Its step scatters from glass to glass by 0.6 to 1.2 V, depending on the layer, so only the mean of many is a prediction. A state's shares are as the DFT code divides it among the atoms, and another division would give other shares.", "zero_of_the_shifts": "The blank only adds HfO₂ to HfO₂, which should shift nothing, yet its vacuum step lies 0.26 ± 0.05 V from that of the stack with no layer, for an unknown cause. So the zero of these shifts is unsure by about that much, and those from the blank were mostly more negative than the measured ones. This layer's mean shift is negative from the blank and positive from the stack with no layer, so the calculation doesn't show which way it moves a threshold.", "threshold_shift_of_all_cells_V": {"mean": -0.153, "standard_error": 0.071, "cells": 123, "mean_from_the_stack_with_no_layer": 0.115}, "r2SCAN": {"vacuum_step_hafnia_less_silica_eV": -1.573, "slab_gap_eV": 2.827, "highest_filled_state_shares": {"O": 0.96, "Si": 0.02, "Hf": 0.0, "Mo": 0.01, "Zr": 0.01}, "lowest_empty_state_shares": {"O": 0.37, "Si": 0.0, "Hf": 0.04, "Mo": 0.57, "Zr": 0.02}, "threshold_shift_V": -0.285, "largest_force_left_eV_per_angstrom": 0.623, "dopants": {"Mo": {"effective_coordination_number": 4.07, "oxygen_bond_angstrom": 1.805, "share_of_its_oxygens_on_Si": 0.06, "share_of_its_oxygens_on_Hf": 0.35}, "Zr": {"effective_coordination_number": 5.14, "oxygen_bond_angstrom": 2.061, "share_of_its_oxygens_on_Si": 0.33, "share_of_its_oxygens_on_Hf": 0.22}}, "Si_O_Si_bridges": 44, "oxygens_on_one_Si": 7, "O_O_bonds": 0}, "structure_from_the_learned_potentials": {"cell_angstrom": [10.5, 10.5, 30.0], "elements": "O O Si O Si O O O O O Si Si O O O O O O O Si O O Si O O O O O Si O O O O Si O Si O Si O O Si O O O Si O O O Si O Si Si Si Si Si O O O O O O O O O Si Si Si Si O Si O Si Hf O O O Hf Hf O O O O O O Hf Hf O O O O O O O O O O O O O O O Hf Hf O O Hf Hf O O Hf Hf O O O Hf O O Hf Hf Hf O Hf O O O O O Hf O O Hf Hf O Hf O O O O Hf Hf O O Hf Hf O O O Mo O O O O O O Zr Mo O Mo O Zr O O Zr O Zr O O Mo O O O O", "tags": "0001001101111000001110110011010100000101011001001011111111001111100000001122122121212221211112212222221121111222212211221121211222112111121211121111111111111111111111111111", "positions_angstrom": [[3.497, 2.172, 6.198], [4.709, 10.22, 8.525], [0.591, 2.062, 8.56], [7.49, 2.599, 9.246], [2.102, 1.363, 6.208], [1.678, 7.81, 5.1], [0.589, 2.208, 10.158], [3.278, 3.894, 11.863], [9.574, 1.588, 8.216], [8.558, 0.382, 10.406], [6.39, 3.717, 9.45], [0.167, 5.782, 11.702], [5.782, 3.835, 10.858], [1.025, 2.388, 5.542], [9.637, 4.157, 6.291], [4.038, 8.484, 5.752], [7.383, 0.137, 8.167], [5.687, 0.768, 6.358], [5.234, 8.014, 10.309], [3.236, 5.503, 11.75], [1.744, 6.095, 11.904], [10.448, 8.305, 8.833], [4.556, 0.978, 9.562], [10.037, 6.169, 10.253], [1.365, 6.654, 7.48], [8.922, 6.267, 7.911], [7.953, 7.913, 9.523], [2.431, 8.008, 9.732], [2.509, 8.99, 5.858], [9.438, 9.478, 12.562], [2.26, 10.498, 5.332], [3.29, 1.578, 10.357], [4.19, 7.248, 8.128], [8.236, 1.189, 9.035], [9.948, 6.637, 5.565], [6.011, 10.142, 7.499], [7.526, 5.428, 5.871], [3.918, 7.313, 9.683], [5.747, 3.474, 6.272], [5.003, 9.618, 13.094], [4.978, 2.168, 6.812], [9.904, 6.77, 12.736], [0.041, 4.174, 11.899], [4.911, 2.234, 8.455], [9.001, 5.64, 6.419], [6.964, 6.17, 11.127], [5.216, 6.1, 6.232], [1.629, 1.094, 7.756], [0.334, 2.571, 11.731], [0.963, 3.523, 7.919], [6.805, 7.676, 10.656], [9.335, 7.157, 9.175], [5.487, 0.447, 12.365], [3.193, 2.291, 11.867], [9.843, 8.197, 13.517], [3.722, 5.817, 10.226], [4.314, 6.205, 12.722], [1.706, 2.014, 12.43], [6.573, 4.87, 8.325], [2.074, 9.091, 7.41], [7.16, 8.874, 11.679], [5.606, 0.571, 10.716], [9.585, 1.824, 12.398], [4.432, 1.652, 12.712], [8.183, 10.115, 11.776], [6.244, 4.941, 6.718], [4.938, 7.596, 6.76], [1.471, 7.997, 8.406], [6.199, 8.6, 7.032], [1.042, 6.544, 5.881], [1.518, 5.007, 5.598], [0.704, 3.779, 6.317], [9.845, 8.999, 20.786], [6.691, 2.25, 19.951], [6.346, 6.557, 23.085], [9.846, 4.034, 22.895], [8.338, 6.35, 19.268], [8.095, 5.441, 23.377], [8.091, 9.32, 24.831], [9.546, 2.144, 20.116], [6.345, 4.032, 22.893], [4.643, 5.277, 21.292], [2.845, 6.556, 23.087], [7.853, 9.984, 17.639], [4.594, 5.442, 23.377], [1.094, 0.194, 23.363], [8.098, 6.882, 24.897], [8.118, 4.95, 21.083], [9.844, 1.313, 23.077], [5.12, 1.45, 17.358], [7.72, 7.954, 20.326], [9.952, 4.998, 19.013], [9.625, 7.316, 17.851], [4.592, 9.321, 24.835], [4.595, 6.881, 24.9], [1.09, 5.259, 21.324], [6.342, 9.284, 22.882], [4.593, 4.068, 24.846], [9.845, 6.559, 23.075], [4.593, 1.626, 24.892], [9.845, 9.287, 22.88], [6.346, 8.031, 24.468], [6.178, 4.072, 20.668], [1.496, 8.326, 19.872], [2.845, 9.282, 22.881], [6.149, 9.057, 20.812], [10.063, 3.991, 20.719], [2.867, 0.422, 19.367], [6.572, 5.131, 18.994], [1.094, 5.442, 23.376], [9.845, 8.029, 24.462], [1.096, 4.068, 24.848], [1.094, 1.625, 24.894], [4.62, 0.146, 21.268], [2.845, 8.03, 24.468], [2.844, 1.308, 23.076], [5.184, 6.546, 16.011], [8.501, 8.396, 16.634], [9.845, 2.775, 24.475], [6.344, 2.774, 24.473], [4.318, 3.09, 20.082], [0.907, 1.186, 19.584], [8.093, 4.067, 24.85], [0.762, 1.595, 17.587], [2.843, 4.032, 22.892], [6.141, 1.87, 14.972], [1.446, 2.936, 20.36], [4.593, 0.192, 23.361], [1.09, 6.88, 24.897], [6.344, 1.309, 23.079], [8.073, 0.835, 19.35], [2.938, 9.356, 20.748], [8.094, 1.625, 24.896], [2.863, 4.456, 20.613], [9.9, 10.244, 19.234], [2.481, 5.507, 19.03], [1.022, 10.429, 21.275], [1.093, 9.32, 24.834], [0.91, 6.694, 18.852], [8.094, 0.195, 23.362], [6.167, 10.321, 19.281], [8.12, 10.35, 21.209], [4.756, 1.298, 19.342], [2.844, 2.774, 24.471], [10.257, 9.859, 16.358], [7.573, 3.802, 13.333], [4.85, 4.108, 17.137], [6.153, 5.519, 17.026], [1.561, 7.533, 17.026], [3.204, 2.357, 15.428], [4.958, 4.145, 14.343], [10.084, 2.246, 15.121], [7.319, 4.735, 16.091], [7.16, 0.669, 12.66], [8.301, 2.116, 13.89], [9.89, 1.142, 16.498], [2.58, 10.054, 16.085], [1.903, 8.582, 15.611], [6.241, 8.993, 15.643], [6.222, 5.104, 12.695], [8.582, 1.857, 17.544], [7.2, 7.059, 17.601], [5.229, 7.894, 14.212], [8.245, 0.56, 15.276], [6.51, 0.304, 16.325], [9.972, 7.089, 20.362], [0.809, 8.62, 14.09], [4.751, 2.974, 15.63], [6.655, 6.705, 13.741], [4.46, 8.126, 20.49], [8.879, 7.995, 14.769], [3.242, 7.758, 14.821]]}, "structure_after_r2SCAN": {"cell_angstrom": [10.5, 10.5, 30.0], "elements": "O O Si O Si O O O O O Si Si O O O O O O O Si O O Si O O O O O Si O O O O Si O Si O Si O O Si O O O Si O O O Si O Si Si Si Si Si O O O O O O O O O Si Si Si Si O Si O Si Hf O O O Hf Hf O O O O O O Hf Hf O O O O O O O O O O O O O O O Hf Hf O O Hf Hf O O Hf Hf O O O Hf O O Hf Hf Hf O Hf O O O O O Hf O O Hf Hf O Hf O O O O Hf Hf O O Hf Hf O O O Mo O O O O O O Zr Mo O Mo O Zr O O Zr O Zr O O Mo O O O O", "tags": "0001001101111000001110110011010100000101011001001011111111001111100000001122122121212221211112212222221121111222212211221121211222112111121211121111111111111111111111111111", "positions_angstrom": [[3.497, 2.172, 6.198], [4.709, 10.22, 8.525], [0.591, 2.062, 8.56], [7.485, 2.603, 9.266], [2.102, 1.363, 6.208], [1.678, 7.81, 5.1], [0.552, 2.252, 10.164], [3.09, 3.748, 11.465], [9.574, 1.588, 8.216], [8.594, 0.429, 10.413], [6.447, 3.772, 9.513], [0.158, 5.8, 11.705], [5.883, 3.966, 10.928], [1.025, 2.388, 5.542], [9.637, 4.157, 6.291], [4.038, 8.484, 5.752], [7.383, 0.137, 8.167], [5.687, 0.768, 6.358], [5.22, 8.007, 10.348], [3.194, 5.347, 11.563], [1.747, 6.045, 11.768], [10.448, 8.305, 8.833], [4.56, 0.97, 9.55], [9.962, 6.188, 10.289], [1.365, 6.654, 7.48], [8.922, 6.267, 7.911], [7.926, 7.92, 9.541], [2.435, 8.018, 9.728], [2.509, 8.99, 5.858], [9.441, 9.526, 12.571], [2.26, 10.498, 5.332], [3.218, 1.362, 10.341], [4.19, 7.248, 8.128], [8.236, 1.189, 9.035], [9.948, 6.637, 5.565], [6.011, 10.142, 7.499], [7.526, 5.428, 5.871], [3.918, 7.318, 9.679], [5.747, 3.474, 6.272], [5.093, 9.81, 13.244], [4.978, 2.168, 6.812], [9.996, 6.833, 12.78], [-0.006, 4.192, 11.944], [4.911, 2.234, 8.455], [9.001, 5.64, 6.419], [7.043, 6.336, 11.343], [5.216, 6.1, 6.232], [1.629, 1.094, 7.756], [0.293, 2.59, 11.748], [0.963, 3.523, 7.919], [6.804, 7.771, 10.718], [9.312, 7.174, 9.177], [5.515, 0.576, 12.377], [3.105, 2.19, 11.783], [9.898, 8.27, 13.535], [3.724, 5.788, 10.096], [4.252, 5.848, 12.63], [1.647, 1.956, 12.442], [6.573, 4.87, 8.325], [2.074, 9.091, 7.41], [7.128, 9.043, 11.658], [5.628, 0.65, 10.723], [9.538, 1.862, 12.438], [4.41, 1.754, 12.673], [8.204, 10.23, 11.81], [6.244, 4.941, 6.718], [4.938, 7.596, 6.76], [1.471, 7.997, 8.406], [6.199, 8.6, 7.032], [1.042, 6.544, 5.881], [1.518, 5.007, 5.598], [0.704, 3.779, 6.317], [10.282, 9.555, 20.93], [7.002, 2.718, 20.175], [6.688, 7.087, 23.208], [10.188, 4.564, 23.018], [8.624, 6.838, 19.343], [8.438, 5.971, 23.5], [8.434, 9.85, 24.953], [9.875, 2.693, 20.163], [6.688, 4.562, 23.016], [4.981, 5.815, 21.413], [3.188, 7.086, 23.209], [8.433, 10.384, 17.781], [4.937, 5.972, 23.5], [1.436, 0.724, 23.485], [8.441, 7.412, 25.02], [8.46, 5.449, 21.206], [10.187, 1.843, 23.2], [5.263, 1.894, 17.559], [7.831, 8.294, 20.44], [10.308, 5.527, 19.152], [9.902, 7.722, 17.864], [4.935, 9.851, 24.957], [4.938, 7.411, 25.023], [1.418, 5.813, 21.446], [6.685, 9.814, 23.004], [4.936, 4.598, 24.969], [10.188, 7.089, 23.198], [4.935, 2.156, 25.014], [10.188, 9.817, 23.002], [6.688, 8.561, 24.59], [6.514, 4.583, 20.818], [1.796, 8.835, 20.08], [3.188, 9.812, 23.003], [6.502, 9.606, 20.889], [10.409, 4.528, 20.839], [3.181, 0.949, 19.477], [6.915, 5.524, 19.097], [1.436, 5.972, 23.498], [10.188, 8.559, 24.585], [1.438, 4.598, 24.97], [1.437, 2.155, 25.016], [4.972, 0.698, 21.368], [3.188, 8.56, 24.59], [3.186, 1.838, 23.198], [5.224, 7.045, 16.408], [8.733, 8.761, 16.643], [10.187, 3.305, 24.598], [6.687, 3.304, 24.596], [4.647, 3.641, 20.225], [1.247, 1.734, 19.617], [8.436, 4.597, 24.972], [0.755, 1.93, 17.644], [3.186, 4.562, 23.014], [6.304, 2.116, 15.252], [1.776, 3.496, 20.398], [4.936, 0.722, 23.484], [1.432, 7.41, 25.02], [6.687, 1.839, 23.202], [8.455, 1.384, 19.475], [3.262, 9.896, 20.866], [8.437, 2.155, 25.018], [3.188, 5.024, 20.704], [10.268, 10.769, 19.399], [2.782, 6.072, 19.134], [1.375, 11.016, 21.391], [1.436, 9.85, 24.956], [1.195, 7.241, 18.925], [8.437, 0.725, 23.484], [6.533, 10.848, 19.242], [8.45, 10.804, 21.302], [5.081, 1.842, 19.553], [3.187, 3.304, 24.594], [10.54, 10.096, 16.276], [7.595, 3.94, 13.43], [5.098, 4.492, 17.371], [6.326, 5.94, 17.206], [1.882, 8.149, 17.168], [3.346, 2.724, 15.725], [5.127, 4.39, 14.594], [10.074, 2.446, 15.182], [7.42, 5.296, 16.095], [7.184, 0.807, 12.686], [8.278, 2.254, 13.957], [9.942, 1.314, 16.538], [2.75, 10.47, 15.691], [2.033, 8.94, 15.56], [6.46, 9.412, 16.039], [6.2, 5.302, 12.848], [8.509, 2.205, 17.519], [7.46, 7.474, 17.711], [5.372, 8.354, 14.656], [8.353, 0.653, 15.368], [6.777, 0.732, 16.76], [10.222, 7.678, 20.404], [0.862, 8.704, 14.116], [4.913, 3.279, 15.915], [6.433, 6.997, 13.886], [4.786, 8.71, 20.577], [8.926, 8.122, 14.798], [3.329, 7.973, 14.801]]}, "run_times": ["melt and quench of 2 cells with the learned potential PET-MAD, 64 runs (172 atoms): 2,144 to 6,633 s each on 4 vCPUs (AMD EPYC, Intel Xeon).", "r²SCAN relaxation, 127 runs (172 atoms): 118 to 975 s each on 16 vCPUs (AMD EPYC, Intel Xeon).", "HSE06 single point, 4 runs (172 atoms): 532 to 841 s each on 16 vCPUs (AMD EPYC)."]}